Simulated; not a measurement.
{"formula": "LaMgAuP2", "space_group": "P3m1", "property": "phonon spectrum", "method": {"name": "harmonic phonons by finite displacements in r²SCAN", "program": "The DFT code for the forces and phonopy 4.13 for the interpolation, with our own scripts for the force constants and sums", "known_error": "In our tests of r²SCAN on insulators without moments, the highest optical frequency at Γ, without any longitudinal shift, was typically 1.3% from the measured one (91 crystals) and the entropy at 298 K 1.2% (62), with nine in ten within about 6 and 4%, but one soft polar mode was 30% too low."}, "notes": ["The force constants are from frozen waves at 4 distinct wavevectors, on a superlattice that is at least 8 Å across.", "The LO–TO splitting is from Born charges and ε∞ found by perturbation theory with r²SCAN.", "The optical frequencies at Γ are without the shift of the longitudinal modes.", "On a superlattice under 10 Å across the displacements may be off by 5% or more, since it has few of the long waves on which they rest.", "The sums over the modes are given whether or not the crystal survives to each temperature, and leave out anharmonicity and thermal expansion.", "An instability between the calculated wavevectors could be missed, as could a weak one to a uniform strain.", "The Debye temperature is that of a Debye spectrum with the same mean frequency, and can lie far from the usual one, which rests on the sound waves.", "The dispersion's lines are in the reciprocal axes of the conventional cell, and run from Γ up to the wave that doubles the primitive cell. A point with * is interpolated, which is least sure for the lowest branches, and can make a real mode imaginary. At ζ = 0 the longitudinal modes have their shift for that direction. On a superlattice under 10 Å across, a low mode with * can be off by half or more, as one was in our test of HfVGe.", "The values leave out spin–orbit coupling."], "values": {"has_imaginary_modes": false, "highest_frequency_cm-1": 360, "optical_frequencies_at_gamma_cm-1": [65, 65, 70, 125, 125, 190, 231, 231, 260, 286, 286, 330], "highest_longitudinal_frequency_at_gamma_cm-1": 356, "frequencies_at_zone_boundary_cm-1": {"A": [31, 31, 48, 69, 69, 123, 123, 126, 176, 235, 235, 281, 284, 284, 360], "L": [41, 51, 62, 97, 99, 117, 144, 187, 199, 264, 264, 284, 284, 305, 323], "M": [48, 51, 63, 98, 100, 131, 144, 185, 207, 264, 269, 278, 280, 307, 323]}, "dispersion_cm-1": {"(ζ, 0, 0)": {"ζ = 0": [0, 0, 0, 65, 65, 70, 125, 129, 190, 231, 254, 260, 286, 318, 330], "ζ = 1/8*": [25, 29, 43, 72, 73, 84, 126, 140, 188, 237, 254, 263, 285, 316, 329], "ζ = 1/4*": [41, 44, 55, 85, 87, 117, 131, 171, 185, 247, 250, 279, 283, 309, 326], "ζ = 3/8*": [46, 49, 61, 95, 97, 129, 139, 184, 200, 250, 263, 281, 288, 304, 324], "ζ = 1/2": [48, 51, 63, 98, 100, 131, 144, 185, 207, 264, 269, 278, 280, 307, 323]}, "(ζ, ζ, 0)": {"ζ = 0": [0, 0, 0, 65, 65, 70, 125, 129, 190, 231, 254, 260, 286, 318, 330], "ζ = 1/6*": [43, 47, 56, 87, 95, 123, 142, 174, 184, 245, 256, 281, 286, 305, 324], "ζ = 1/4*": [47, 54, 61, 94, 106, 128, 168, 188, 194, 249, 274, 280, 289, 300, 322], "ζ = 1/3*": [47, 56, 63, 93, 112, 126, 187, 190, 195, 255, 263, 284, 292, 300, 321], "ζ = 1/2": [48, 51, 63, 98, 100, 131, 144, 185, 207, 264, 269, 278, 280, 307, 323]}, "(0, 0, ζ)": {"ζ = 0": [0, 0, 0, 65, 65, 72, 125, 125, 219, 231, 231, 275, 286, 286, 356], "ζ = 1/8*": [12, 12, 26, 65, 65, 76, 125, 125, 214, 232, 232, 276, 285, 285, 357], "ζ = 1/4*": [22, 22, 41, 66, 66, 92, 124, 124, 202, 233, 233, 278, 285, 285, 358], "ζ = 3/8*": [29, 29, 46, 68, 68, 114, 123, 123, 186, 235, 235, 280, 284, 284, 359], "ζ = 1/2": [31, 31, 48, 69, 69, 123, 123, 126, 176, 235, 235, 281, 284, 284, 360]}}, "density_of_states": {"bin_width_cm-1": 20, "percent_of_modes": [0, 2, 14, 5, 9, 7, 6, 3, 3, 10, 1, 1, 8, 7, 13, 5, 6, 1]}, "mean_frequency_cm-1": 178, "mean_frequency_by_element_cm-1": {"La": 113, "Mg": 231, "Au": 54, "P": 246}, "debye_temperature_of_the_mean_frequency_K": 342, "widest_gap_cm-1": 12, "branch_groups": [{"branches": 9, "range_cm-1": [0, 219], "kinetic_energy_percent": {"Au": 33, "La": 32, "P": 19, "Mg": 16}}, {"branches": 6, "range_cm-1": [231, 360], "kinetic_energy_percent": {"P": 71, "Mg": 26}}], "zero_point_energy_meV_per_atom": 33.1, "vibrational_free_energy_meV_per_atom": {"50 K": 32, "100 K": 27, "200 K": 7, "298 K": -24, "600 K": -161, "1000 K": -403}, "vibrational_entropy_J_per_K_mol_atoms": {"50 K": 5.2, "100 K": 13.0, "200 K": 25.8, "298 K": 34.6, "600 K": 51.4, "1000 K": 64.0}, "isochoric_heat_capacity_J_per_K_mol_atoms": {"50 K": 7.9, "100 K": 15.0, "200 K": 21.2, "298 K": 23.1, "600 K": 24.5, "1000 K": 24.8}, "isochoric_specific_heat_at_298_K_J_per_g_K": 0.274, "mean_on_site_force_constant_N_per_m": {"La": 120, "Mg": 84, "Au": 42, "P": 118}, "rms_displacement_along_one_axis_at_298_K_Å": {"La": 0.079, "Mg": 0.097, "Au": 0.125, "P": 0.083}, "rms_displacement_along_one_axis_at_0_K_Å": {"La": 0.035, "Mg": 0.059, "Au": 0.042, "P": 0.05}, "rms_displacement_by_axis_at_298_K_Å": {"La": {"c": 0.084, "perpendicular to c": 0.077}, "Mg": {"c": 0.089, "perpendicular to c": 0.102}, "Au": {"c": 0.14, "perpendicular to c": 0.117}, "P": {"c": 0.085, "perpendicular to c": 0.083}}}, "structure": {"cell": {"a": 4.243, "c": 6.985}, "sites": [["La", "1a", 0, 0, 0], ["Mg", "1b", "1/3", "2/3", 0.4005], ["Au", "1c", "2/3", "1/3", 0.664], ["P", "1b", "1/3", "2/3", 0.7658], ["P", "1c", "2/3", "1/3", 0.2674]], "relaxed_in": "r²SCAN", "starting_structure": "a calculated one, made by putting other elements into a structure from the Materials Project or the Crystallography Open Database and relaxing it with the learned potential PET-OMat"}, "ground_state": {"method": "r²SCAN", "program": "dft", "energy_above_hull_meV_per_atom": 0, "magnetic_order": "none"}, "notes_on_the_results": {"notes": ["The zone's boundary is listed only where a wave doubles the cell. The softest mode there has 69% of its kinetic energy on Au and 21% on La, and moves the atoms mostly perpendicular to c. Au moves furthest.", "The remaining notes are on the crystal's structure and ground state.", "At its size, the gap in r²SCAN is typically 20 to 40% too narrow, by our tests, and can be under half the real one."]}, "run_times": {"this_property": ["r²SCAN single point, 11 runs (5 atoms, 576 k-points): 15 to 37 s each on 4 vCPUs (AMD EPYC), summing to 6.0 min.", "r²SCAN single point, 25 runs (10 atoms, 288 k-points): 16 to 23 s each on 16 vCPUs (AMD EPYC), summing to 7.9 min.", "r²SCAN DFPT permittivity and Born charges with their ground state (5 atoms, 243 k-points, 576-point k-mesh for the density and further k-points of its own for the field's response): 1.7 min on 4 vCPUs (AMD EPYC).", "phonopy, phonon spectrum and thermal properties from given force constants (5 atoms): 3 s on 4 vCPUs (AMD EPYC).", "phonopy, phonon density of states from given force constants (5 atoms): 2 s on 4 vCPUs (AMD EPYC).", "phonopy, phonon dispersion from given force constants (5 atoms): 2 s on 4 vCPUs (AMD EPYC).", "Together these used 2.6 vCPU-hours."]}}